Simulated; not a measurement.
{"formula": "Mn3Ga2Al2", "space_group": "C2/m", "property": "Bader charges", "method": {"name": "r²SCAN, with Bader's analysis of the density", "program": "our DFT code", "known_error": "In our tests on over 100 crystals, our DFT code's and VASP's mean charges of an element differed by 0.01 e in the median, and by about 0.3 e at most, in perchlorates, where our DFT code's match a calculation with all the electrons."}, "notes": ["Sites are numbered by element in the order of the structure's list, and are given only where an element's atoms differ by 0.05 e or more.", "A Bader charge is not an oxidation state: in a salt it's usually smaller, and in an alloy it also counts how the atoms share the space.", "Our own script averages the atoms' charges, and gives any maximum of the density on a bond between two like atoms of a non-metal or metalloid to those atoms.", "Electrons between the atoms, as in an electride, count as an atom's unless the density has a maximum there.", "The remaining notes are on the crystal's structure and ground state.", "r²SCAN can give a metal moments that are too large, or that the real one lacks, and can choose the wrong order.", "r²SCAN's large moments on Mn made several metals' volumes over 5% too large in our tests."], "values": {"mean_charges_e": {"Mn": -0.07, "Ga": -0.48, "Al": 0.59}, "charges_of_unlike_sites_e": {"Mn1": 0.14, "Mn2": -0.18}, "mean_basin_volumes_Å3": {"Mn": 14.1, "Ga": 16.2, "Al": 12.0}}, "structure": {"cell": {"a": 8.371, "b": 3.798, "c": 6.344, "beta": 101.2}, "sites": [["Mn", "2a", 0, 0, 0], ["Mn", "4i", 0.4227, 0, 0.2854], ["Ga", "4i", 0.2897, 0, 0.8614], ["Al", "4i", 0.1366, 0, 0.4236]], "relaxed_in": "r²SCAN", "starting_structure": "a calculated one from the Alexandria database"}, "ground_state": {"method": "r²SCAN", "program": "our DFT code", "energy_above_hull_meV_per_atom": 37, "magnetic_order": "antiferromagnetic"}, "run_times": {"this_property": ["Our DFT code, r²SCAN single point with Bader charges (14 atoms, 432 k-points, spin-polarised): 55 s on 16 vCPUs (AMD EPYC)."]}}